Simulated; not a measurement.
{"formula": "LiInSe2", "space_group": "Pna2_1", "property": "point defect", "of": {"defect": "Ho on In's site"}, "method": {"name": "r²SCAN+rVV10 supercell at one k-point, searched from several starting structures in PBEsol, corrected for its size, and set against HSE06's band edges, with the 4f electrons of Ho held in the core, as many as Ho³⁺ has", "program": "VASP 6.6.1, with our DFT code for the band edges and the permittivity, and pydefect 0.10.1 for the correction", "known_error": "This sort of defect wasn't checked systematically, but donors' levels deeper than 0.1 eV were 0.4 eV from measured ones on average, and anion vacancies' 0.6 eV; any level at which the 4f shell of Ho gains or loses an electron is missing, and so is any charge that needs one; formation energies were 0.5 eV off for Schottky and Frenkel pairs, nearly all in halides, and a like calculation of neutral oxygen vacancies was 0.8 eV off."}, "notes": ["Charges from +2 to −2 were calculated, in a supercell of 48 atoms whose images lie 9.9 Å apart. There, at one mean-value k-point, away from Γ, VASP relaxed 17 defect structures with PBEsol, and then, with r²SCAN+rVV10, the best at each charge that the defect held. A relaxation stops, often at its first step in the second functional, once it is predicted to gain under 4 meV more in the first or 8 meV in the second, and that gain is counted. One that runs out of steps may have up to 50 meV left. The size correction (after Kumagai and Oba) uses a static permittivity of 7.5 to 8.4 by axis.", "An electron that might trap itself beside it wasn't sought. Only the nearest neighbours are listed, so longer bonds may be left out.", "The remaining notes are on the crystal's structure and ground state.", "The gap in r²SCAN+rVV10 is typically 20 to 30% too narrow, by our tests."], "caution": "Some of these results are doubtful; see the notes after them.", "values": {"stable_charges": null, "transition_levels": null, "formation_energy_with_fermi_level_at_valence_band_top_eV": null, "formation_energy_with_fermi_level_in_mid_gap_eV": null}, "structure": {"cell": {"a": 7.22, "b": 8.419, "c": 6.824}, "sites": [["Li", "4a", 0.0872, 0.1233, 0], ["In", "4a", 0.0802, 0.6257, 0.0019], ["Se", "4a", 0.0811, 0.6307, 0.3823], ["Se", "4a", 0.0824, 0.121, 0.3722]], "relaxed_in": "r²SCAN+rVV10", "starting_structure": "a calculated one from the Materials Project"}, "ground_state": {"method": "r²SCAN+rVV10", "program": "our DFT code", "energy_above_hull_meV_per_atom": 0, "magnetic_order": "none"}, "notes_on_the_results": {"notes": ["The band edges are HSE06's, by our DFT code, 2.7 eV apart. Aligned by the mean electrostatic potential, HSE06's valence-band top lies 0.29 eV below r²SCAN+rVV10's, and its conduction-band bottom 0.19 eV above r²SCAN+rVV10's, whose gap is 2.17 eV with the supercell's settings. Unless it is said below, a deep level stays put while those edges move, so its depth changes by that edge's shift.", "The defect's levels aren't settled, since at a charge of +2 the whole cell rearranged. Started from the same rearrangement, the perfect supercell gains nothing that matters in PBEsol, so the rearrangement is the defect's own, and reaches too far for this cell.", "The study goes on without counting those runs of the defect, so none of the numbers below is settled. That leaves no calculated state at a charge of +2, though one there may be stable. It may lie far lower, so any formation energy below may be far too high, and any charge beyond those that were calculated is a guess. The states that are counted give no level in the gap.", "At a charge of 0, it has 4 Se at 2.71 Å, where In had 4 Se at 2.59 Å.", "Formation energy, not settled: 1.13 eV with the Fermi level in mid-gap (1.13 eV at the valence-band top and 1.13 eV at the conduction-band bottom), under the conditions of growth that favour the defect most, with chemical potentials, counted from the elements at 0 K, of −5.74 eV for Ho and −1.97 eV for In, in equilibrium with solid LiHoSe₂ from the Materials Project.", "At a charge of +2 and −2 at least one starting structure didn't settle, or rearranged the whole cell, and is left out. The 4f electrons of Ho are held in the core, so any band edge, level or trapping that they would bring is left out.", "These further numbers aren't settled. A state at a charge of +2 isn't counted, since the whole cell rearranged. If it is counted, then by r²SCAN+rVV10's own states, at +2, 0, −1 and −2, (+2/0) lies 0.14 eV above the valence-band top.", "Another form of this crystal is 1 meV per atom lower, so this one may be unstable to a distortion that this supercell can't hold."]}, "run_times": {"this_property": ["Our DFT code, r²SCAN single point, 2 runs (16 atoms): 13 s (24 k-points) and 29 s (96 k-points) on 4 vCPUs (Intel Xeon 6975P-C).", "Our DFT code, r²SCAN single point with band energies, 3 runs (16 atoms): from 15 s (24 k-points, bands at 4 k-points) to 53 s (54 k-points, bands at 4 k-points) on 4 vCPUs (Intel Xeon), summing to 2.0 min.", "Our DFT code, HSE06 single point (16 atoms, 36 k-points): 1.8 min on 16 vCPUs (AMD EPYC).", "Our DFT code, r²SCAN DFPT Γ-point phonons, permittivity and Born charges with their ground state (16 atoms, 36 k-points, further k-points of its own for the field's response): 73 s on 16 vCPUs (AMD EPYC).", "pydefect, finite-size charge corrections, 20 runs: 2 to 3 s each on 4 vCPUs, summing to 44 s.", "Its runs, timed or not, include those on the perfect crystal, and any on an element, but not those behind its hull of competing phases."]}}